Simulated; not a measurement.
{"formula": "Yb2Ti2O7", "space_group": "Fd-3m", "property": "the elastic constants, and the bulk, shear and Young's moduli", "method": {"name": "small strains, starting from the crystal as relaxed in LAK", "program": "VASP 6.6.1", "run_in": "LAK", "as_run": ["VASP strained the relaxed crystal, in LAK."], "in_general": "The cell is strained slightly along each independent direction, its atoms are relaxed, and the elastic constants are read from the stresses, in the ground state's own method and magnetic order. The moduli are Hill's means for a dense polycrystal at 0 K. They say how a perfect crystal gives at first, and nothing of when it yields or breaks. Our DFT code, VASP or ABINIT gives the forces and stresses, and our own scripts fit the constants to them. Outside our DFT code they also relax the atoms, and they correct VASP's stress for its cutoff."}, "notes": ["VASP strained the relaxed crystal, in LAK."], "structure": {"origin_choice": 2, "cell": {"a": 10.093}, "sites": [["Yb", "16c", 0, 0, 0], ["Ti", "16d", 0.5, 0.5, 0.5], ["O", "8a", 0.125, 0.125, 0.125], ["O", "48f", 0.4189, 0.125, 0.125]], "relaxed_in": "LAK", "starting_structure": "a measured one from the Crystallography Open Database"}, "values": {"bulk_modulus_in_GPa": 201, "shear_modulus_in_GPa": 108, "Young's_modulus_in_GPa": 274}, "notes_on_the_results": {"notes": ["Elastic constants in GPa (atoms relaxed under strains of about 1%): C₁₁ = 362, C₁₂ = 120, C₄₄ = 99.8.", "A polycrystal, by Hill's mean: bulk modulus 201 GPa, shear modulus 108 GPa, Young's modulus 274 GPa, Poisson's ratio 0.27."]}, "run_times": {"this_calculation": ["The learned potential PET-OMat, finite-difference Hessian to precondition DFT's relaxation, 3 runs (22 atoms): 10 s each on 4 vCPUs (Intel Xeon), summing to 30 s.", "VASP, LAK relaxation in a fixed cell for the elastic constants, 2 runs (22 atoms, 6×6×6 k-mesh, spin-polarised): 2.8 h (3 steps) and 2.9 h (7 steps) on 32 vCPUs (AMD EPYC).", "VASP, LAK relaxation in a fixed cell for the elastic constants (22 atoms, 6×6×6 k-mesh, spin-polarised, 1 step): 2.7 h on 16 vCPUs (AMD EPYC).", "Together these used 225 vCPU-hours."]}}